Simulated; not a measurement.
{"formula": "Rb4MnBr6", "space_group": "R-3c", "property": "infrared spectrum", "method": {"name": "r²SCAN+U+rVV10 (U = 1.7 eV on Mn), from the harmonic vibrations at Γ and the Born charges, with those charges from Berry phases, and with the electronic permittivity in HSE06", "program": "dft", "known_error": "In our tests of r²SCAN on 200 measured infrared and Raman lines of 41 crystals, half of the frequencies were within 1.6% and nine in ten within 7%, soft ones worst, but no intensity was compared with a measurement; none of those tests was on a magnet."}, "notes": ["In our tests HSE06's electronic permittivity was 5% below the measured one in MnO, and 7 to 25% below PBEsol+U's in four oxides.", "By symmetry, the optical modes are 4A1g + 10Eg, seen in Raman spectra alone; 6A2u + 11Eu, seen in infrared spectra alone; and 5A1u + 6A2g, seen in neither.", "Only a few kinds of bond are examined in naming a mode's motion, so it may also stretch others.", "The lines are at their harmonic, transverse frequencies. Stability away from Γ wasn't calculated. Intensities are areas, averaged over directions and for a mole of the formula as it's written. A relative one has the largest as 100, and is null where symmetry forbids the line. Brackets give the direction of the field that is absorbed. Only the main shares of the kinetic energy are given.", "The remaining notes are on the crystal's structure and ground state.", "In our tests on five chlorides and bromides, the gap in r²SCAN with a U was up to 1.5 eV too narrow.", "r²SCAN+U+rVV10 can choose the wrong magnetic order, or give one to a crystal that really has none."], "caution": "Some of these results are doubtful; see the notes after them.", "structure": {"cell": {"a": 12.842, "c": 16.158}, "sites": [["Rb", "6a", 0, 0, 0.25], ["Rb", "18e", 0.3738, 0, 0.25], ["Mn", "6b", 0, 0, 0], ["Br", "36f", 0.028, 0.1865, 0.4024]], "relaxed_in": "r²SCAN+U+rVV10 (U = 1.7 eV on Mn)", "starting_structure": "a calculated one from the Materials Cloud three-dimensional crystals database, as copied in the data set Massive Atomic Diversity"}, "values": {"infrared_active_lines": 17, "strongest_line_cm-1": 144, "its_intensity_km_per_mol": 184, "total_intensity_km_per_mol": 790, "highest_polar_longitudinal_frequency_cm-1": 175, "lines": [{"frequency_cm-1": 24, "symmetry": "Eg", "relative_intensity": null, "raman_active": true, "kinetic_energy": "Rb 58%, Br 42%"}, {"frequency_cm-1": 46, "symmetry": "A1g", "relative_intensity": null, "raman_active": true, "kinetic_energy": "Rb 69%, Br 31%"}, {"frequency_cm-1": 50, "symmetry": "Eu (⊥ c)", "relative_intensity": 3, "raman_active": false, "kinetic_energy": "Rb 57%, Br 41%"}, {"frequency_cm-1": 53, "symmetry": "A2g", "relative_intensity": null, "raman_active": false, "kinetic_energy": "Br 68%, Rb 32%", "motion": "turns MnBr₆ groups"}, {"frequency_cm-1": 54, "symmetry": "A1u", "relative_intensity": null, "raman_active": false, "kinetic_energy": "Rb 49%, Br 41%"}, {"frequency_cm-1": 56, "symmetry": "A2u (∥ c)", "relative_intensity": 1, "raman_active": false, "kinetic_energy": "Br 53%, Rb 45%"}, {"frequency_cm-1": 56, "symmetry": "Eu (⊥ c)", "relative_intensity": 0, "raman_active": false, "kinetic_energy": "Br 66%, Rb 17%, Mn 16%", "motion": "shifts MnBr₆ groups"}, {"frequency_cm-1": 58, "symmetry": "A2g", "relative_intensity": null, "raman_active": false, "kinetic_energy": "Rb 63%, Br 37%"}, {"frequency_cm-1": 58, "symmetry": "Eg", "relative_intensity": null, "raman_active": true, "kinetic_energy": "Rb 83%, Br 17%"}, {"frequency_cm-1": 60, "symmetry": "Eu (⊥ c)", "relative_intensity": 1, "raman_active": false, "kinetic_energy": "Rb 93%"}, {"frequency_cm-1": 63, "symmetry": "A1u", "relative_intensity": null, "raman_active": false, "kinetic_energy": "Br 72%, Rb 23%"}, {"frequency_cm-1": 67, "symmetry": "Eu (⊥ c)", "relative_intensity": 24, "raman_active": false, "kinetic_energy": "Rb 63%, Br 31%"}, {"frequency_cm-1": 67, "symmetry": "Eg", "relative_intensity": null, "raman_active": true, "kinetic_energy": "Rb 72%, Br 28%"}, {"frequency_cm-1": 71, "symmetry": "Eg", "relative_intensity": null, "raman_active": true, "kinetic_energy": "Br 51%, Rb 49%"}, {"frequency_cm-1": 73, "symmetry": "A1g", "relative_intensity": null, "raman_active": true, "kinetic_energy": "Br 70%, Rb 30%", "motion": "turns MnBr₆ groups"}, {"frequency_cm-1": 74, "symmetry": "A2g", "relative_intensity": null, "raman_active": false, "kinetic_energy": "Rb 61%, Br 39%"}, {"frequency_cm-1": 76, "symmetry": "A2u (∥ c)", "relative_intensity": 13, "raman_active": false, "kinetic_energy": "Rb 58%, Br 36%"}, {"frequency_cm-1": 77, "symmetry": "Eg", "relative_intensity": null, "raman_active": true, "kinetic_energy": "Br 74%, Rb 26%"}, {"frequency_cm-1": 85, "symmetry": "Eu (⊥ c)", "relative_intensity": 50, "raman_active": false, "kinetic_energy": "Br 58%, Rb 40%"}, {"frequency_cm-1": 85, "symmetry": "A1u", "relative_intensity": null, "raman_active": false, "kinetic_energy": "Br 73%, Rb 27%", "motion": "bends MnBr₆ groups"}, {"frequency_cm-1": 88, "symmetry": "Eg", "relative_intensity": null, "raman_active": true, "kinetic_energy": "Br 86%", "motion": "stretches Mn–Br antisymmetrically"}, {"frequency_cm-1": 89, "symmetry": "A2u (∥ c)", "relative_intensity": 9, "raman_active": false, "kinetic_energy": "Rb 58%, Br 41%"}, {"frequency_cm-1": 91, "symmetry": "Eu (⊥ c)", "relative_intensity": 10, "raman_active": false, "kinetic_energy": "Br 65%, Rb 34%", "motion": "bends MnBr₆ groups"}, {"frequency_cm-1": 92, "symmetry": "Eg", "relative_intensity": null, "raman_active": true, "kinetic_energy": "Br 72%, Rb 28%"}, {"frequency_cm-1": 92, "symmetry": "A2u (∥ c)", "relative_intensity": 4, "raman_active": false, "kinetic_energy": "Br 54%, Rb 44%"}, {"frequency_cm-1": 96, "symmetry": "Eg", "relative_intensity": null, "raman_active": true, "kinetic_energy": "Br 78%, Rb 22%"}, {"frequency_cm-1": 100, "symmetry": "Eu (⊥ c)", "relative_intensity": 19, "raman_active": false, "kinetic_energy": "Br 75%, Rb 16%", "motion": "bends MnBr₆ groups"}, {"frequency_cm-1": 101, "symmetry": "A2g", "relative_intensity": null, "raman_active": false, "kinetic_energy": "Rb 86%"}, {"frequency_cm-1": 103, "symmetry": "Eg", "relative_intensity": null, "raman_active": true, "kinetic_energy": "Br 83%, Rb 17%"}, {"frequency_cm-1": 104, "symmetry": "Eu (⊥ c)", "relative_intensity": 0, "raman_active": false, "kinetic_energy": "Br 94%", "motion": "bends MnBr₆ groups"}, {"frequency_cm-1": 110, "symmetry": "A1g", "relative_intensity": null, "raman_active": true, "kinetic_energy": "Br 99%", "motion": "bends MnBr₆ groups"}, {"frequency_cm-1": 112, "symmetry": "Eu (⊥ c)", "relative_intensity": 33, "raman_active": false, "kinetic_energy": "Br 69%, Rb 30%", "motion": "bends MnBr₆ groups"}, {"frequency_cm-1": 116, "symmetry": "Eg", "relative_intensity": null, "raman_active": true, "kinetic_energy": "Br 69%, Rb 31%"}, {"frequency_cm-1": 117, "symmetry": "A1u", "relative_intensity": null, "raman_active": false, "kinetic_energy": "Br 95%", "motion": "bends MnBr₆ groups"}, {"frequency_cm-1": 125, "symmetry": "A2u (∥ c)", "relative_intensity": 86, "raman_active": false, "kinetic_energy": "Br 44%, Rb 40%, Mn 16%"}, {"frequency_cm-1": 132, "symmetry": "A2g", "relative_intensity": null, "raman_active": false, "kinetic_energy": "Br 57%, Rb 43%"}, {"frequency_cm-1": 133, "symmetry": "A2g", "relative_intensity": null, "raman_active": false, "kinetic_energy": "Br 84%, Rb 16%", "motion": "stretches Mn–Br symmetrically"}, {"frequency_cm-1": 136, "symmetry": "A1g", "relative_intensity": null, "raman_active": true, "kinetic_energy": "Br 100%", "motion": "stretches Mn–Br symmetrically"}, {"frequency_cm-1": 144, "symmetry": "Eu (⊥ c)", "relative_intensity": 100, "raman_active": false, "kinetic_energy": "Mn 81%, Br 18%", "motion": "stretches Mn–Br antisymmetrically"}, {"frequency_cm-1": 151, "symmetry": "A2u (∥ c)", "relative_intensity": 35, "raman_active": false, "kinetic_energy": "Mn 67%, Br 17%, Rb 16%", "motion": "stretches Mn–Br antisymmetrically"}, {"frequency_cm-1": 154, "symmetry": "A1u", "relative_intensity": null, "raman_active": false, "kinetic_energy": "Mn 80%, Br 20%", "motion": "stretches Mn–Br antisymmetrically"}, {"frequency_cm-1": 155, "symmetry": "Eu (⊥ c)", "relative_intensity": 41, "raman_active": false, "kinetic_energy": "Mn 72%, Br 23%", "motion": "stretches Mn–Br antisymmetrically"}]}, "ground_state": {"method": "r²SCAN+U+rVV10", "program": "dft", "energy_above_hull_meV_per_atom": 0, "magnetic_order": "antiferromagnetic", "kind_of_order_is_decided_in_this_method": false}, "notes_on_the_results": {"notes": ["The second strongest line, at 125 cm⁻¹, is 86% as strong as the strongest, so a small error could make them change places.", "The Born charges, as means over directions and each element's atoms, are 1.19 for Rb, 2.27 for Mn and −1.17 for Br. A line's dipole needn't follow from the mean Born charges, since their principal values run from 0.94 to 1.56 for Rb and from −1.55 to −0.96 for Br.", "The remaining notes are on the crystal's structure and ground state.", "The magnetic order is undecided, since the lowest states are too close to rank with confidence. The spins lie 7.9 Å or more apart and hardly couple, so they would be paramagnetic at all but the lowest temperatures.", "The gap depends on the order: in r²SCAN+U+rVV10 and on the same k-points, another state, with a net moment of 5.0 μB per formula unit, has a gap that is 0.18 eV narrower."]}, "run_times": {"this_property": ["r²SCAN+U+rVV10 finite-difference Γ-point phonons with their ground state (22 atoms, 3×3×3 k-mesh, spin-polarised): 5.7 min on 16 vCPUs (AMD EPYC).", "r²SCAN+U+rVV10 single point with Berry-phase polarisation, 12 runs (22 atoms, 3×3×3 k-mesh, spin-polarised): 13 to 31 s each on 16 vCPUs, summing to 4.9 min.", "HSE06 single point (22 atoms, 4 k-points, spin-polarised): 17 s on 16 vCPUs (AMD EPYC).", "HSE06 DFPT permittivity and Born charges with their ground state (22 atoms, 4 k-points, further k-points of its own for the field's response, spin-polarised): 3.6 min on 32 vCPUs (AMD EPYC).", "Together these used 4.8 vCPU-hours."]}}